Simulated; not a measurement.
{"subject": "Segregation of Ru in place of Si to the coincidence interface of Si-terminated CoSi2(111) with Ta-terminated WC-type TaN(0001)", "series": ["Guests in place of Si at the coincidence interface of Si-terminated CoSi2(111) with Ta-terminated WC-type TaN(0001), in which the guest changes", "Ru in place of Si at the interfaces of CoSi2 (fluorite), in which the other material or the faces that meet changes"], "method": "Plane-wave PAW r²SCAN, at a cutoff of 510 eV, with no spin–orbit coupling, zero-point energy or entropy. The periodic cell has 189 sites and one guest for every 0.86 nm² of the interface, 9.9 Å from its images. Its size is fixed, and its second interface, whose atoms are held, is 15.5 Å away across the CoSi2. The learned potential PET-MAD proposed forms at the interface from 78 starts. r²SCAN relaxed 7 of those forms, mostly the likeliest to be lowest. The perfect crystal, in a cell of 96 sites, was searched likewise. Throughout, the perfect crystal included, the guest replaces one Si atom. It may prefer another sort of site, which isn't compared here. A guest beside a vacancy wasn't tried, and a large one may lie lower there. Nor was it tried on the sites of the TaN or inside that, where it may lie lower. Relaxations ran to 0.015 eV/Å, looser than the program's default, on 4 k-points with a Gaussian smearing of 0.25 eV. Each energy is a single point on 24 k-points, at a smearing of 0.15 eV, with a search for lower electronic states, extrapolated to no smearing. In those the program solves a few k-points and interpolates to the rest, which isn't its default, and the search's trials take a coarser mesh. The other cells' meshes are about as dense. The other methods are such single points on r²SCAN's lowest structures, scaled to their own volume of CoSi2: PBEsol (480 eV, lengths × 0.9993) and RPBE (480 eV, lengths × 1.0144). Neighbours are an element's atoms up to 1.25 times as far as its nearest. A segregation energy is a form's energy less that of the guest's lowest form in the perfect crystal, so a negative one means that the interface binds it. Whether the guest would dissolve or precipitate isn't tested.", "known_errors": "In our tests on 6 cases at interfaces, twice the area moved the lowest segregation energy by 0.04 eV on average (8% of the mean size, and at most 0.11 eV), and the change in the work of separation by 0.07 eV on average (8% of the mean size, and at most 0.18 eV). Harder searches on other potentials found a form over 0.05 eV lower, in the bulk or at the interface, in none of 20 random cases, and on the faces in 4 of 20. None of those tests had a compound wire or SiO2. ", "lab_check": "Too few measurements could be compared to pass or fail our segregation energies at interfaces. Against the only one, a loosely measured enthalpy at Al's interface with Al₂O₃, r²SCAN bound the guest too weakly, by 57% of the measured size.", "clean_interface": {"method": "r²SCAN", "surface_cells_of_wire_and_partner": [7, 12], "angle_between_their_shortest_lattice_vectors_deg": 10.9, "wire_strain_percent": 0, "partner_principal_strains_percent": [-2.2, -2.2], "wire_thickness_A": 15.5, "partner_thickness_A": 11.0, "wire_atoms_in_a_full_layer": 21, "wire_atoms_added_at_the_interface": 0, "wires_outer_layers": [{"atoms": 21, "spacing_from_the_partners_first_layer_A": 2.78}], "pairs_across_the_interface": {"Co-N": {"shortest_A": 3.96}, "Co-Ta": {"shortest_A": 2.75, "within_3.55_A": {"pairs_per_nm2": 21.0, "mean_A": 3.06}}, "Si-N": {"shortest_A": 3.57}, "Si-Ta": {"shortest_A": 2.42, "within_3.37_A": {"pairs_per_nm2": 25.7, "mean_A": 2.79}}}, "a_layer_of_the_wire": "It has 3 planes, over which its values are means. The outermost plane is 2.15 Å from the partner's first layer.", "work_of_separation_J_m2": 3.88, "work_of_parting_one_layer_within_the_wire_J_m2": 2.96, "found_by": "learned potentials' searches over translations and the number of the wire's formula units, with the lowest forms relaxed in r²SCAN. The orientation and termination were chosen, and the interface was kept sharp."}, "doubts": ["Some of these results are doubtful; see the notes after them."], "in_the_perfect_crystal": [{"form": "in place of Si", "r²SCAN": {"site_without_the_guest": {"neighbours": "4 Co at a mean 2.30 Å and 6 Si at a mean 2.66 Å", "Voronoi_volume_A3": 13.5}, "guest_to_neighbours_A": {"Co": [2.3, 2.31, 2.31, 2.31], "Si": [2.68, 2.68, 2.68, 2.68, 2.68, 2.68]}, "guest_Voronoi_volume_A3": 13.7, "largest_move_of_the_host_A": 0.03, "guest_Bader_charge_e": -0.09, "guest_Hirshfeld_moment_muB": 0.0}, "PBEsol": {"guest_Hirshfeld_moment_muB": 0.0}, "RPBE": {"guest_Hirshfeld_moment_muB": 0.0}}], "at_the_interface": [{"form": "off its site, 2.9 Å from the plane, with one Si site left empty 1.9 Å away", "such_places_per_nm2": 1.17, "r²SCAN": {"site_without_the_guest": {"neighbours": "3 Co at a mean 2.23 Å, 3 Si at a mean 2.59 Å and 3 Ta at a mean 2.76 Å", "Voronoi_volume_A3": 13.0}, "guest_off_that_site_A": 1.95, "guest_to_neighbours_A": {"Si": [2.37, 2.43, 2.45, 2.48, 2.5, 2.6, 2.62], "Co": [2.71, 2.76, 2.78, 2.81, 2.81, 2.97]}, "guest_Voronoi_volume_A3": 12.6, "largest_move_of_the_host_A": 1.39, "guest_Bader_charge_e": -0.57, "guest_Hirshfeld_moment_muB": 0.0, "segregation_energy_eV": -0.96}, "PBEsol": {"guest_Hirshfeld_moment_muB": 0.0}, "RPBE": {"guest_Hirshfeld_moment_muB": 0.0}}, {"form": "off its site, 2.9 Å from the plane, with one Si site (the tightest) left empty 1.9 Å away", "such_places_per_nm2": 1.17, "r²SCAN": {"site_without_the_guest": {"neighbours": "3 Co at a mean 2.20 Å, 3 Si at a mean 2.57 Å and 3 Ta at a mean 2.72 Å", "Voronoi_volume_A3": 12.6}, "guest_off_that_site_A": 1.93, "guest_to_neighbours_A": {"Si": [2.36, 2.44, 2.46, 2.48, 2.48, 2.61, 2.62], "Co": [2.71, 2.75, 2.77, 2.8, 2.8, 3.0]}, "guest_Voronoi_volume_A3": 12.6, "largest_move_of_the_host_A": 1.39, "guest_Bader_charge_e": -0.57, "guest_Hirshfeld_moment_muB": 0.0, "segregation_energy_eV": -0.48}}, {"form": "off its site, 3.2 Å from the plane, with one Si site left empty 2.4 Å away", "such_places_per_nm2": 1.17, "r²SCAN": {"site_without_the_guest": {"neighbours": "4 Co at a mean 2.36 Å and 6 Si at a mean 2.60 Å", "Voronoi_volume_A3": 13.1}, "guest_off_that_site_A": 2.41, "guest_to_neighbours_A": {"Si": [2.34, 2.36, 2.41, 2.41, 2.43, 2.49, 2.7], "Co": [2.64, 2.66, 2.7, 2.7, 2.84, 3.02]}, "guest_Voronoi_volume_A3": 12.1, "largest_move_of_the_host_A": 1.01, "guest_Bader_charge_e": -0.81, "guest_Hirshfeld_moment_muB": 0.0, "segregation_energy_eV": -0.11}}, {"form": "off its site, 3.1 Å from the plane, with one Si site left empty 2.4 Å away", "such_places_per_nm2": 1.17, "r²SCAN": {"site_without_the_guest": {"neighbours": "4 Co at a mean 2.32 Å and 6 Si at a mean 2.59 Å", "Voronoi_volume_A3": 12.9}, "guest_off_that_site_A": 2.37, "guest_to_neighbours_A": {"Si": [2.34, 2.35, 2.38, 2.4, 2.4, 2.49, 2.61], "Co": [2.6, 2.63, 2.69, 2.73, 2.75, 2.94]}, "guest_Voronoi_volume_A3": 11.5, "largest_move_of_the_host_A": 0.5, "guest_Bader_charge_e": -0.91, "guest_Hirshfeld_moment_muB": 0.0, "segregation_energy_eV": 0.09}}, {"form": "off its site, 3.3 Å from the plane, with one Si site left empty 2.3 Å away", "such_places_per_nm2": 1.17, "r²SCAN": {"site_without_the_guest": {"neighbours": "4 Co at a mean 2.34 Å and 6 Si at a mean 2.61 Å", "Voronoi_volume_A3": 13.1}, "guest_off_that_site_A": 2.31, "guest_to_neighbours_A": {"Si": [2.35, 2.37, 2.38, 2.4, 2.44, 2.49, 2.51], "Co": [2.59, 2.64, 2.65, 2.65, 2.73, 2.79]}, "guest_Voronoi_volume_A3": 11.6, "largest_move_of_the_host_A": 0.36, "guest_Bader_charge_e": -0.83, "guest_Hirshfeld_moment_muB": 0.0, "segregation_energy_eV": 0.35}}, {"form": "in place of Si, 2.4 Å from the plane", "such_places_per_nm2": 1.17, "r²SCAN": {"site_without_the_guest": {"neighbours": "4 Co at a mean 2.33 Å and 6 Si at a mean 2.60 Å", "Voronoi_volume_A3": 12.9}, "guest_to_neighbours_A": {"Co": [2.33, 2.45, 2.52, 2.53], "Si": [2.39, 2.52, 2.53, 2.57, 2.68, 2.71]}, "guest_Voronoi_volume_A3": 13.2, "largest_move_of_the_host_A": 0.39, "guest_Bader_charge_e": -0.46, "guest_Hirshfeld_moment_muB": 0.29, "segregation_energy_eV": 0.5}}, {"form": "in place of Si, 1.0 Å from the plane (the roomiest site)", "such_places_per_nm2": 1.17, "r²SCAN": {"site_without_the_guest": {"neighbours": "3 Co at a mean 2.28 Å, 3 Si at a mean 2.64 Å and 3 Ta at a mean 2.70 Å", "Voronoi_volume_A3": 14.0}, "guest_to_neighbours_A": {"Co": [2.29, 2.31, 2.32], "Ta": [2.47, 2.75, 2.83], "Si": [2.66, 2.67, 2.7]}, "guest_Voronoi_volume_A3": 14.2, "largest_move_of_the_host_A": 0.13, "guest_Bader_charge_e": -0.63, "guest_Hirshfeld_moment_muB": 0.0, "segregation_energy_eV": 0.59}}], "lowest_form": {"segregation_energy_eV": {"r²SCAN": -0.96, "PBEsol": -1.12, "RPBE": -1.08}, "agreement": "The methods agree on the sign. In r²SCAN, PBEsol and RPBE the interface binds the guest. They span 0.16 eV, or 14% of the largest."}, "cohesion": {"method": "The cell is parted between its two materials by 13 Å of vacuum, with a dipole correction, and relaxed. The change in the work of separation is the guest's energy on the faces less that in its lowest form at the interface (Rice and Wang's measure), so a positive one strengthens it and a negative one embrittles it. This is ideal brittle parting, with no plasticity, and it matters only as far as the guest gathers there. r²SCAN relaxed 3 of the potential's forms on the faces. The two materials stay joined at the cell's second interface.", "lab_check": "This sort missed its lab check, of the sign of a guest's effect on adhesion. With the guest in the lowest form that counted on either face, r²SCAN (in some cases r²SCAN+rVV10) had the right sign in 12 of 13 cases where it lowers a measured adhesion, and in 6 of 11 where it raises one (3 of 11 before we found values on oxides' faces unsound, and stopped counting them). With the guest kept on the wire's face those were 9 of 13 and 9 of 11. Most of the measurements are loose, and a bare face can be far more reactive than a real one.", "with_the_guest_on_the_face_of_the_wire": {"form": "2.1 Å beneath the outermost plane of the face of CoSi2, with one Si site left empty 2.1 Å away", "r²SCAN": {"site_without_the_guest": {"neighbours": "3 Co at a mean 2.27 Å and 3 Si at a mean 2.59 Å"}, "guest_off_that_site_A": 2.1, "guest_to_neighbours_A": {"Si": [2.38, 2.39, 2.39, 2.46, 2.46, 2.46, 2.48], "Co": [2.62, 2.62, 2.62, 2.66, 2.66, 2.67]}, "guest_Voronoi_volume_A3": 11.5, "largest_move_of_the_host_A": 0.14, "guest_Bader_charge_e": -0.73, "guest_Hirshfeld_moment_muB": 0.0, "change_in_work_function_eV": -0.29, "segregation_energy_eV": -0.79}, "PBEsol": {"guest_Hirshfeld_moment_muB": 0.0}, "RPBE": {"guest_Hirshfeld_moment_muB": 0.0}, "change_in_work_of_separation_eV_per_guest": {"r²SCAN": 0.16, "PBEsol": 0.27, "RPBE": 0.26}, "at_this_coverage": {"r²SCAN": {"J_m2": 0.03, "percent_of_the_clean_work": 0.8}}, "agreement": "The methods agree on the sign. In r²SCAN, PBEsol and RPBE it raises the work of this parting, which may not be the easiest. They span 0.11 eV, or 41% of the largest."}, "with_the_guest_on_the_face_of_the_other_material": "No form there counted, so there's no value, though that parting may be the easier one.", "notes_on_the_results": {"doubts": ["The clean CoSi2 parts more easily within itself, so this isn't where the joint would break, and its own atoms may also gain by staying on the other face."]}}, "structure": {"about": "The lowest form at the interface, relaxed in r²SCAN, in Å, from the guest outwards. The interface is normal to z.", "cell": [[9.396, 3.255, 0.0], [-7.517, 6.51, 0.0], [-0.164, 0.915, 26.537]], "atoms": "Ru 0.00 0.00 0.00; Si 1.89 0.99 -1.04; Si -1.95 1.05 -1.00; Si 1.47 -0.97 1.71; Si -0.05 -2.31 -0.90; Si -2.15 -1.13 0.63; Si -0.02 -0.18 -2.59; Si -0.12 2.02 1.66; Co -0.02 2.00 -1.82; Co 1.83 -1.26 -1.64; Co -1.88 -1.19 -1.67; Co -2.12 0.96 1.57; Co -0.41 -2.26 1.63; Co 1.97 1.26 1.84; Ta -0.28 0.50 3.92; Co 3.36 -2.20 0.87; Si 3.72 -0.23 1.89; Si 3.57 2.16 0.43; Si 1.70 -3.36 1.87; Si -0.10 4.14 -0.95; Si -0.42 -4.27 0.57; Si -3.85 2.07 0.27; Si 1.82 3.08 -2.57; Si 1.86 3.55 1.86; Si -2.30 -3.32 1.88; Si -1.83 3.13 -2.63; Si -2.45 3.29 1.82; Si 3.69 -0.18 -2.61; Si -3.80 -2.27 -0.98; Co -0.36 4.29 1.47; Si -0.04 1.96 -4.11; Si -3.74 -0.21 -2.63; Si -1.86 -3.39 -2.51; Si 3.76 -2.34 -1.30; Co 3.75 1.97 -1.84; Si 1.82 -1.30 -4.04; Si -4.22 0.18 1.88; Ta 0.66 -2.22 4.02; Si 1.83 -3.40 -2.59; Co -3.73 2.00 -1.98; Si -1.91 -1.30 -4.06; Ta -2.16 -1.62 3.90; Co 0.01 -4.50 -1.62; Co -4.04 -2.09 1.51; Ta 2.50 -0.06 4.11; Co -0.04 -0.23 -4.87; Ta 1.58 2.61 4.11; Ta -3.08 1.08 4.02; Ta -1.19 3.20 4.00; Si 5.42 -1.17 0.37; N 0.96 -0.59 5.49; N -1.85 -0.02 5.44; Si -5.58 0.88 -1.35; N 0.02 2.11 5.50; Si 3.71 1.94 -4.15; Ta 3.48 -2.71 3.93; Si -3.81 1.94 -4.23; Si 1.82 0.86 -5.67; Co 1.83 3.05 -4.86; Ta -1.17 -4.42 3.95; Co 5.64 -1.18 -1.86; Si -1.92 0.84 -5.68; Co -5.90 1.23 0.77; Co -1.92 3.03 -4.91; Si -0.05 -4.55 -4.04; Co 3.68 -0.25 -4.89; N -0.92 -2.75 5.43; Si -0.06 -2.40 -5.68; Co -3.80 -0.25 -4.91; Co -1.91 -3.46 -4.83; Co 1.80 -3.47 -4.87; N 2.86 1.58 5.52; Ta -5.01 -1.17 3.97; N 1.93 -3.31 5.44; N -2.78 2.71 5.45; Ta 5.39 -0.57 3.95; N 3.82 -1.12 5.46; Ta -0.28 0.51 6.90; N -3.73 -2.21 5.42; Si -0.04 4.12 -5.64; Si 5.59 -1.30 -4.15; N -4.66 0.49 5.44; Si 3.69 -2.41 -5.67; Si -0.07 -0.29 -7.18; Si -3.82 -2.43 -5.65; Ta -5.90 1.53 3.94; Ta 0.67 -2.21 6.91; Ta 2.55 -0.04 6.94; Ta -2.15 -1.66 6.88; Ta 1.61 2.69 6.94; Ta -3.09 1.06 6.90; Ta -1.21 3.23 6.91; Si 1.83 2.95 -7.17; Si -1.95 2.95 -7.20; Si 3.67 -0.29 -7.18; Si -5.69 0.85 -5.67; Si -3.82 -0.27 -7.19; Si 1.78 -3.55 -7.17; Ta 3.49 -2.74 6.90; Si -1.94 -3.53 -7.15; Co 1.80 0.78 -7.99; Ta -1.21 -4.37 6.90; Co -1.94 0.78 -8.00; Co -0.09 -2.46 -8.00; N 0.98 -0.57 8.36; N -1.84 -0.02 8.35; Ta -4.97 -1.11 6.91; N 0.05 2.15 8.36; N 6.65 -1.66 5.44; Ta 5.38 -0.57 6.89; N -0.90 -2.74 8.35; Co -0.04 4.03 -7.95; Si -0.07 1.86 -8.77; N 2.87 1.61 8.37; Si 1.79 -1.40 -8.77; Si -1.97 -1.39 -8.77; Co 3.65 -2.49 -7.97; Co -3.84 -2.44 -7.96; N 1.93 -3.28 8.37; N -2.77 2.70 8.36; Ta -5.90 1.60 6.91; N 3.81 -1.11 8.36; N -7.46 1.04 5.47; N -3.71 -2.19 8.35; N -4.66 0.53 8.37; Si 3.67 1.86 -8.76; Si -3.84 1.85 -8.76; Ta -0.27 0.53 9.80; Co -5.71 0.78 -7.99; Si -0.07 -4.64 -8.76; Ta 0.67 -2.19 9.82; Ta 2.56 -0.02 9.81; Ta -2.15 -1.64 9.79; Si 5.57 -1.38 -8.56; Ta 1.63 2.70 9.83; Ta -3.09 1.08 9.82; Ta -1.20 3.25 9.81; Si 1.82 0.71 -10.25; Si -1.99 0.76 -10.25; Si -0.13 -2.56 -10.25; Ta 3.49 -2.72 9.83; N 6.63 -1.64 8.36; Ta -1.20 -4.35 9.83; Si -0.07 3.98 -10.22; Ta -4.96 -1.09 9.83; Si 3.64 -2.55 -10.23; Si -3.87 -2.51 -10.22; Ta 5.38 -0.55 9.83; N -7.46 1.07 8.38; N 0.98 -0.56 11.22; Si -0.10 -0.36 -11.35; N -1.83 0.02 11.22; Co -0.09 1.80 -11.24; N 0.07 2.17 11.23; Co 1.77 -1.45 -11.26; Co -1.98 -1.44 -11.26; N -0.91 -2.71 11.25; Ta -5.90 1.62 9.87; N 2.89 1.61 11.25; Si -5.74 0.72 -10.26; Co 3.57 1.82 -11.19; N -2.76 2.74 11.25; N 1.93 -3.26 11.32; N 3.82 -1.10 11.27; Co -3.82 1.73 -11.19; Co -0.05 -4.63 -11.19; Si 1.75 3.02 -11.65; Co 5.54 -1.45 -10.76; Si -2.02 3.05 -11.68; N -4.64 0.55 11.32; N 1.94 4.34 11.32; Si 3.82 -0.40 -11.68; Si -3.95 -0.45 -11.66; Si 1.91 -3.65 -11.66; Si -2.09 -3.74 -11.69; N 5.68 1.09 11.27; Ta -0.26 0.54 12.73; Ta 0.64 -2.16 12.72; Ta 2.53 -0.08 12.67; Ta -2.19 -1.56 12.66; Ta 1.63 2.67 12.73; Ta -3.05 1.11 12.72; Ta -1.12 3.26 12.68; N 6.64 -1.61 11.27; Ta -1.18 -4.29 12.76; Ta 3.53 -2.75 12.76; Ta 4.39 2.16 12.76; Ta 5.38 -0.54 12.82; Ta -5.90 1.63 12.97"}, "notes_on_the_results": {"doubts": ["A form that counts at the interface moves three or more of the host's atoms by over 0.6 Å in this narrow cell, so its energy may depend on the coverage. "]}, "run_times": ["relaxations with the learned potential PET-MAD, which propose the guest's sites, 3 runs (96 to 189 atoms): 38 to 994 s each on 16 vCPUs (AMD EPYC, Intel Xeon).", "r²SCAN relaxation, 15 runs (96 to 189 atoms): 70 to 2,637 s each on 8 vCPUs (AMD EPYC, Intel Xeon).", "r²SCAN single point, with a search for lower electronic states, in the DFT code, 2 runs (96 atoms): 477 to 795 s each on 8 vCPUs (AMD EPYC).", "PBEsol stresses of the perfect crystal, for its lattice, in the DFT code (3 atoms): 6 s on 16 vCPUs (AMD EPYC).", "PBEsol single point, with a search for lower electronic states, in the DFT code, 2 runs (96 atoms): 230 to 275 s each on 8 vCPUs (AMD EPYC, Intel Xeon).", "RPBE stresses of the perfect crystal, for its lattice, in the DFT code (3 atoms): 6 s on 16 vCPUs (AMD EPYC).", "RPBE single point, with a search for lower electronic states, in the DFT code, 2 runs (96 atoms): 225 to 282 s each on 8 vCPUs (AMD EPYC, Intel Xeon).", "r²SCAN single point, with a search for lower electronic states, in the DFT code, 2 runs (189 atoms): 69 to 684 s each on one H200.", "r²SCAN single point, with a search for lower electronic states, in the DFT code, 6 runs (189 atoms): 1,299 to 3,513 s each on 16 vCPUs (AMD EPYC, Intel Xeon).", "r²SCAN single point, with a search for lower electronic states, in the DFT code, in which at least one calculation stopped for want of memory (189 atoms): 2,292 s on 16 vCPUs (AMD EPYC).", "r²SCAN single point, with a search for lower electronic states, in the DFT code, 2 runs (189 atoms): 104 to 504 s each on one H100.", "PBEsol single point, with a search for lower electronic states, in the DFT code, 2 runs (189 atoms): 33 to 54 s each on one H100.", "PBEsol single point, with a search for lower electronic states, in the DFT code, 2 runs (189 atoms): 41 to 43 s each on one H200.", "RPBE single point, with a search for lower electronic states, in the DFT code, 2 runs (189 atoms): 37 to 55 s each on one H100.", "RPBE single point, with a search for lower electronic states, in the DFT code, 2 runs (189 atoms): 30 to 46 s each on one H200.", "r²SCAN relaxation (189 atoms): 21 s on one H200.", "r²SCAN relaxation, 4 runs (189 atoms): 17 to 36 s each on one H100."]}